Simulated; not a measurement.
{"subject": "A step of wet etching: the V–O bond of VO(OH)₂–OVO(OH)₂, attacked in water by HF₂⁻, with 3 further water molecules", "context": "The cluster is a free molecule that stands for one site of V₂O₅, with no lattice to hold it. A metal starts with at most four neighbours here, fewer than it has in many solids, and so may react far more easily than its film. Its levels include its uptake of water, which is taken to be fast, so they aren't like for like with a nonmetal's. It can take up only the case's own few waters, which it shares with any second metal, so it may still have too few. The etchant is met in buffered and dilute HF. Clusters and etchants are crossed systematically, so this needn't be a workable etch, and one step's rate isn't a film's etch rate.", "cluster_smiles": "[O]=[V]([OH])([OH])[O:2][V:1](=[O])([OH])[OH]", "etchant_smiles": "[F-:3].F", "numbered_atoms": "1 is the centre, 2 leaves it, and 3 or an atom like it attacks. Protons on N, O, S and halogens are free to move, so the names are of the starting forms.", "total_charge": -1, "method": {"search": "A learned potential (OrbMol-v2), with a correction for the solvent that we fitted to DFT, searched at random for the complexes, intermediates and saddles, with protons passing directly or by way of the other molecules. It kept only paths on which the named etchant breaks the named bond, though a water may bind the centre too, and which leave the cluster's other bonds whole. So an attack by another of the molecules, on another bond or on a capping group may be faster. It also left out structures with a further bridge to a metal, which can be much lower. Most of that search ran on a quicker network that we taught to copy the potential, which then refined the lowest. A second search tried more of the waters on each metal, and other ways of sharing them and their protons, at the minima and saddles of the likelier paths, and a third did so again at those that then seemed to decide the barrier. DFT converged those that seemed clearly lower, and ωB97M-V chose among them. B3LYP-D4 binds each of a metal's ligands about 10 kJ/mol more weakly than ωB97M-V. That, and its liking for H₃O⁺, were then allowed for in choosing those forms, the paths and the side wells. All structures are closed shells, so no path by way of radicals, or of the solid's own electrons and holes, was searched.", "structures_and_vibrations": "B3LYP-D4 in PySCF, in a C-PCM continuum of water with SMD's radii (but at least 2 Å for metals), then converged the lowest candidates, followed each saddle downhill to both its ends by relaxations in short steps, and gave the vibrations, by differences of its forces. Its basis is def2-SVP on H to F, and def2-TZVP on heavier atoms without the main groups' f functions, with diffuse functions on N, chalcogens and halogens. Every structure, vibration and energy here is from DFT or beyond. ", "energies": "Final energies are single points by PySCF, in the def2-TZVPD basis with density fitting, in SMD's continuum of water at 25 °C, with SMD18's radii for Br and I and at least 2 Å for each metal. Elements past Kr have def2's scalar-relativistic core potentials, and there is no other relativity, no spin–orbit coupling and no counterpoise correction. The second continuum is C-PCM, with 1.2 times the van der Waals radii (1.32 Å for H, and at least 2.4 Å for metals) and no surface tensions. The values in a vacuum are on the same structures. There most ions with two or more negative charges don't bind their last electrons, which only the basis holds in. CCSD(T) is a composite estimate of its basis limit in a vacuum, with ωB97M-V's solvation energy added: Hartree–Fock in quadruple zeta, MP2's correlation extrapolated from triple and quadruple zeta (both by PySCF), and Psi4's DLPNO-CCSD(T) less its local MP2 in triple zeta, with its normal cut-offs, but for a tight one on pairs and looser ones on triples. The bases are jun-cc-pV(n+d)Z for H, B to F and Al to Cl, cc-pwCVnZ for the d block, and aug-cc-pwCVnZ less its highest diffuse shell for the heavier p block, with core potentials from Cu on. The d block's outer cores and the heavier p block's d shells are correlated, and other cores are frozen. On 14 small reactions of ours, the local approximation was 0.014 eV (0.6% of their mean size) from canonical CCSD(T) on average, and at most 0.04 eV (3%), and bound every complex a little too weakly.", "charges_and_bond_orders": "Charges, Wiberg's bond orders (both in intrinsic atomic orbitals) and frontier levels are ωB97M-V's in SMD. Atoms are numbered by their lines in that point's own structure, and angles are in degrees.", "free_energies": "A free energy adds to each method's energy the zero-point and thermal terms of a rigid rotor and harmonic oscillator, with Grimme's free-rotor entropy for soft modes, at 1 mol/L. Each state is the lowest arrangement that was found for it, with no symmetry number or entropy of conformers, so values are for one bond. Changes of conformer and of hydrogen bonds, the moves of protons away from an intermediate's centre or within the reactants' and products' complexes, and a metal's uptake of water are all taken to be fast.", "barriers_and_rates": "The barrier is the largest rise in free energy along the path, from the separate reactants, their complex, or any intermediate that is reached before that rise's top. B3LYP-D4, with estimated thermal terms, judges which minima off the path are so reached. But where such a minimum seemed deep enough to raise the barrier, and its way in lay within about 30 kJ/mol of that top, ωB97M-V at 25 °C settles it for all methods. Every method's barrier is along the path that is lowest by ωB97M-V, which needn't be its own lowest. Rates are Eyring's, with no tunnelling or recrossing. The continuum is that of pure water at 25 °C at every temperature, which is a rough stand-in for a hot or concentrated bath, and its own entropy is counted in the energy. Bringing molecules together costs a gas's entropy here, so a barrier from the separate reactants probably grows too fast with temperature, by roughly 15 kJ/mol in 100 K, and these rates give no reliable activation energy."}, "known_errors": "These calculations missed their check against measurements, in every method. On 31 measured rates of molecules in water, ωB97M-V's barriers are 13 kJ/mol (17%) off on average, which is over a hundredfold in rate. It orders 49 of 53 clearly different pairs of molecules' rates rightly, but its differences are about as far off as the measured ones are large. Against 19 etch rates of Si, Ge and their compounds, each taken as one site's barrier, it's 27 kJ/mol (30%) off, and orders only 16 of 21 clear pairs rightly, so it doesn't predict selectivities. Its 22 activation energies are 30 kJ/mol (51%) too low on average. No molecule tested an oxidation, fluoride's attack on Si, or any bond of Si or Ge but Si–O, and nothing tested HfO₂, ZrO₂, a low-k film or any III–V compound but AlN. For metals, ωB97M-V's barriers are 15 kJ/mol (29%) too low on average for eight exchanges on dissolved Al and Ga. Against nine etch rates of metals' oxides they are 44 (54%) too low, and order only 8 of 14 clear pairs rightly. In our own tests, three new searches in place of the one, with an earlier and less thorough way of following them up, moved 102 barriers by 4 kJ/mol (6%) on average, 13 of them by over 10, and by at most 26. Converging and vibrating the structures again in a triple-zeta basis on every atom moved 21 smaller cases' barriers by 1.2 kJ/mol (1.4%) on average, and by at most 4. The forces leave out the grid's response. Adding it, on a finer grid, moved 34 structures' free energies by 0.3 kJ/mol on average (0.4% of a typical barrier), and by at most 3.", "separate_reactants": {"about": "The zero of every level is the cluster alone at 1 mol/L, and the etchant together with its waters at 1 mol/L, each in the continuum. Its metal has taken up no more water there, so the other levels include any that it then binds. The etchant's waters are arranged as in a further search, for forms with fewer hydrogen bonds, whose softer vibrations lower the free energy. ", "cluster": {"centre": "V6", "centre's_charge": 1.51, "centre's_neighbours": [{"atoms": "V6–O5", "group": "O(V), which leaves", "length_ang": 1.778, "bond_order": 0.85, "charge": -0.74, "hydrogen_bonds_accepted": 0}, {"atoms": "V6–O7", "group": "O", "length_ang": 1.576, "bond_order": 2.0, "charge": -0.51, "hydrogen_bonds_accepted": 0, "angle_from_the_leaving_atom": 110}, {"atoms": "V6–O8", "group": "OH", "length_ang": 1.769, "bond_order": 0.96, "charge": -0.75, "hydrogen_bonds_accepted": 0, "angle_from_the_leaving_atom": 109}, {"atoms": "V6–O9", "group": "OH", "length_ang": 1.768, "bond_order": 0.96, "charge": -0.75, "hydrogen_bonds_accepted": 0, "angle_from_the_leaving_atom": 109}], "highest_filled_eV": -11.368, "lowest_empty_eV": -0.835}, "etchant_with_its_waters": {"molecules": "HF₂⁻ + 3 H₂O", "highest_filled_eV": -11.33, "imaginary_modes_counted_as_real_per_cm": ["52i"]}}, "mechanism": "binding first: the metal takes a new group, beside its waters or in place of one, and the bond breaks afterwards", "lowest_path_found": [{"point": "the reactants' complex", "molecules": "V₂H₃O₇⁻ + HF₂⁻ + H₃O⁺ + 2 H₂O", "free_energy_at_25_C_kJ_per_mol": {"ωB97M-V": 25.2, "PBE0-D3(BJ)": 8.6, "r²SCAN-D4": 3.8, "LC-ωPBE-D3(BJ)": 26.4, "ωB97M-V in C-PCM": 22.0}, "energy_without_thermal_terms_by_ωB97M-V_kJ_per_mol": -67.2, "centre": "V6", "centre's_charge": 1.49, "centre's_neighbours": [{"atoms": "V6–O5", "group": "O(V), which leaves", "length_ang": 1.742, "bond_order": 1.0, "charge": -0.77, "hydrogen_bonds_accepted": 0}, {"atoms": "V6–O7", "group": "O", "length_ang": 1.592, "bond_order": 1.89, "charge": -0.56, "hydrogen_bonds_accepted": 1, "angle_from_the_leaving_atom": 110}, {"atoms": "V6–O8", "group": "OH", "length_ang": 1.764, "bond_order": 0.97, "charge": -0.76, "hydrogen_bonds_accepted": 1, "angle_from_the_leaving_atom": 109}, {"atoms": "V6–O9", "group": "OH", "length_ang": 1.782, "bond_order": 0.92, "charge": -0.77, "hydrogen_bonds_accepted": 0, "angle_from_the_leaving_atom": 109}]}, {"point": "saddle 1", "what": "Between the two ends of its descents, V6–F10 forms and H19 moves from F10 to F11.", "unstable_mode_per_cm": "69i", "that_mode_mostly_changes": ["V6–F10"], "free_energy_at_25_C_kJ_per_mol": {"ωB97M-V": 38.4, "PBE0-D3(BJ)": 43.0, "r²SCAN-D4": 26.7, "LC-ωPBE-D3(BJ)": 45.7, "ωB97M-V in C-PCM": 33.5}, "energy_without_thermal_terms_by_ωB97M-V_kJ_per_mol": -54.3, "centre": "V6", "centre's_charge": 1.39, "centre's_neighbours": [{"atoms": "V6–O5", "group": "O(V), which leaves", "length_ang": 1.897, "bond_order": 0.55, "charge": -0.74, "hydrogen_bonds_accepted": 0}, {"atoms": "V6–O7", "group": "O", "length_ang": 1.619, "bond_order": 1.83, "charge": -0.62, "hydrogen_bonds_accepted": 0, "angle_from_the_leaving_atom": 100}, {"atoms": "V6–O9", "group": "O", "length_ang": 1.607, "bond_order": 1.89, "charge": -0.59, "hydrogen_bonds_accepted": 0, "angle_from_the_leaving_atom": 102}, {"atoms": "V6–F10", "group": "FH", "length_ang": 2.602, "bond_order": 0.07, "charge": -0.58, "hydrogen_bonds_accepted": 1, "angle_from_the_leaving_atom": 80}, {"atoms": "V6–O12", "group": "OH₂", "length_ang": 2.08, "bond_order": 0.33, "charge": -0.71, "hydrogen_bonds_accepted": 0, "angle_from_the_leaving_atom": 154}, {"atoms": "V6–O14", "group": "OH₂", "length_ang": 2.198, "bond_order": 0.22, "charge": -0.77, "hydrogen_bonds_accepted": 0, "angle_from_the_leaving_atom": 85}], "other_changing_bonds": [{"atoms": "F10–H19", "length_ang": 1.098, "bond_order": 0.45}, {"atoms": "F11–H19", "length_ang": 1.19, "bond_order": 0.37}]}, {"point": "intermediate 1", "what": "an intermediate with the bond whole, and a new group other than water on the metal", "molecules": "V₂H₂O₆F⁻ + HF + 4 H₂O", "free_energy_at_25_C_kJ_per_mol": {"ωB97M-V": -0.6, "PBE0-D3(BJ)": -17.9, "r²SCAN-D4": -23.3, "LC-ωPBE-D3(BJ)": 1.3, "ωB97M-V in C-PCM": -11.5}, "energy_without_thermal_terms_by_ωB97M-V_kJ_per_mol": -91.6, "centre": "V6", "centre's_charge": 1.49, "centre's_neighbours": [{"atoms": "V6–O5", "group": "O(V), which leaves", "length_ang": 1.802, "bond_order": 0.77, "charge": -0.78, "hydrogen_bonds_accepted": 0}, {"atoms": "V6–O7", "group": "O", "length_ang": 1.626, "bond_order": 1.67, "charge": -0.68, "hydrogen_bonds_accepted": 1, "angle_from_the_leaving_atom": 110}, {"atoms": "V6–O9", "group": "O", "length_ang": 1.627, "bond_order": 1.67, "charge": -0.67, "hydrogen_bonds_accepted": 1, "angle_from_the_leaving_atom": 109}, {"atoms": "V6–F11", "group": "F", "length_ang": 1.792, "bond_order": 0.65, "charge": -0.56, "hydrogen_bonds_accepted": 0, "angle_from_the_leaving_atom": 109}]}, {"point": "saddle 2", "what": "Between the two ends of its descents, V6–F10 forms and H20 moves from F10 to O12.", "unstable_mode_per_cm": "83i", "that_mode_mostly_changes": ["V6–F10"], "free_energy_at_25_C_kJ_per_mol": {"ωB97M-V": 25.0, "PBE0-D3(BJ)": 16.5, "r²SCAN-D4": 0.8, "LC-ωPBE-D3(BJ)": 28.9, "ωB97M-V in C-PCM": 20.3}, "energy_without_thermal_terms_by_ωB97M-V_kJ_per_mol": -69.3, "centre": "V6", "centre's_charge": 1.46, "centre's_neighbours": [{"atoms": "V6–O5", "group": "O(V), which leaves", "length_ang": 1.869, "bond_order": 0.58, "charge": -0.74, "hydrogen_bonds_accepted": 0}, {"atoms": "V6–O7", "group": "O", "length_ang": 1.626, "bond_order": 1.7, "charge": -0.67, "hydrogen_bonds_accepted": 1, "angle_from_the_leaving_atom": 111}, {"atoms": "V6–O9", "group": "O", "length_ang": 1.616, "bond_order": 1.82, "charge": -0.64, "hydrogen_bonds_accepted": 0, "angle_from_the_leaving_atom": 99}, {"atoms": "V6–F10", "group": "F", "length_ang": 2.491, "bond_order": 0.1, "charge": -0.65, "hydrogen_bonds_accepted": 2, "angle_from_the_leaving_atom": 76}, {"atoms": "V6–F11", "group": "F", "length_ang": 1.81, "bond_order": 0.62, "charge": -0.57, "hydrogen_bonds_accepted": 0, "angle_from_the_leaving_atom": 124}], "other_changing_bonds": [{"atoms": "F10–H20", "length_ang": 1.303, "bond_order": 0.28}, {"atoms": "O12–H20", "length_ang": 1.088, "bond_order": 0.55}]}, {"point": "intermediate 2", "what": "an intermediate with the bond whole, and a new group other than water on the metal", "molecules": "V₂H₃O₆F₂⁻ + 4 H₂O", "free_energy_at_25_C_kJ_per_mol": {"ωB97M-V": 1.3, "PBE0-D3(BJ)": 0.2, "r²SCAN-D4": -14.7, "LC-ωPBE-D3(BJ)": 7.9, "ωB97M-V in C-PCM": -8.9}, "energy_without_thermal_terms_by_ωB97M-V_kJ_per_mol": -93.3, "centre": "V6", "centre's_charge": 1.57, "centre's_neighbours": [{"atoms": "V6–O5", "group": "O(V), which leaves", "length_ang": 1.729, "bond_order": 1.11, "charge": -0.72, "hydrogen_bonds_accepted": 0}, {"atoms": "V6–O7", "group": "O", "length_ang": 1.58, "bond_order": 1.98, "charge": -0.48, "hydrogen_bonds_accepted": 1, "angle_from_the_leaving_atom": 110}, {"atoms": "V6–O9", "group": "OH₂", "length_ang": 2.092, "bond_order": 0.33, "charge": -0.73, "hydrogen_bonds_accepted": 0, "angle_from_the_leaving_atom": 84}, {"atoms": "V6–F10", "group": "F", "length_ang": 1.816, "bond_order": 0.63, "charge": -0.56, "hydrogen_bonds_accepted": 0, "angle_from_the_leaving_atom": 135}, {"atoms": "V6–F11", "group": "F", "length_ang": 1.808, "bond_order": 0.66, "charge": -0.54, "hydrogen_bonds_accepted": 0, "angle_from_the_leaving_atom": 96}]}, {"point": "saddle 3", "what": "Between the two ends of its descents, H19 moves from O13 to O5.", "unstable_mode_per_cm": "747i", "that_mode_mostly_changes": ["O13–H19", "O5–H19"], "free_energy_at_25_C_kJ_per_mol": {"ωB97M-V": 12.3, "PBE0-D3(BJ)": 9.6, "r²SCAN-D4": -9.4, "LC-ωPBE-D3(BJ)": 16.6, "ωB97M-V in C-PCM": 3.7}, "energy_without_thermal_terms_by_ωB97M-V_kJ_per_mol": -71.0, "note": "By ωB97M-V, with the thermal terms, it lies under a neighbouring minimum, and so is no barrier from that side.", "centre": "V6", "centre's_charge": 1.49, "centre's_neighbours": [{"atoms": "V6–O5", "group": "OH(V), which leaves", "length_ang": 2.119, "bond_order": 0.31, "charge": -0.77, "hydrogen_bonds_accepted": 0}, {"atoms": "V6–O7", "group": "O", "length_ang": 1.625, "bond_order": 1.72, "charge": -0.65, "hydrogen_bonds_accepted": 1, "angle_from_the_leaving_atom": 90}, {"atoms": "V6–O9", "group": "O", "length_ang": 1.625, "bond_order": 1.73, "charge": -0.64, "hydrogen_bonds_accepted": 1, "angle_from_the_leaving_atom": 90}, {"atoms": "V6–F10", "group": "F", "length_ang": 1.841, "bond_order": 0.58, "charge": -0.6, "hydrogen_bonds_accepted": 0, "angle_from_the_leaving_atom": 163}, {"atoms": "V6–F11", "group": "F", "length_ang": 1.889, "bond_order": 0.45, "charge": -0.61, "hydrogen_bonds_accepted": 1, "angle_from_the_leaving_atom": 79}], "other_changing_bonds": [{"atoms": "O5–H19", "length_ang": 1.194, "bond_order": 0.43}, {"atoms": "O13–H19", "length_ang": 1.223, "bond_order": 0.41}]}, {"point": "intermediate 3", "what": "an intermediate with the bond whole, and a new group other than water on the metal", "molecules": "V₂H₃O₆F₂⁻ + 4 H₂O", "free_energy_at_25_C_kJ_per_mol": {"ωB97M-V": 17.1, "PBE0-D3(BJ)": 15.9, "r²SCAN-D4": 1.7, "LC-ωPBE-D3(BJ)": 21.7, "ωB97M-V in C-PCM": 12.2}, "energy_without_thermal_terms_by_ωB97M-V_kJ_per_mol": -74.1, "centre": "V6", "centre's_charge": 1.51, "centre's_neighbours": [{"atoms": "V6–O5", "group": "OH(V), which leaves", "length_ang": 2.249, "bond_order": 0.22, "charge": -0.76, "hydrogen_bonds_accepted": 0}, {"atoms": "V6–O7", "group": "O", "length_ang": 1.618, "bond_order": 1.76, "charge": -0.62, "hydrogen_bonds_accepted": 1, "angle_from_the_leaving_atom": 87}, {"atoms": "V6–O9", "group": "O", "length_ang": 1.632, "bond_order": 1.65, "charge": -0.64, "hydrogen_bonds_accepted": 2, "angle_from_the_leaving_atom": 88}, {"atoms": "V6–F10", "group": "F", "length_ang": 1.85, "bond_order": 0.53, "charge": -0.59, "hydrogen_bonds_accepted": 1, "angle_from_the_leaving_atom": 77}, {"atoms": "V6–F11", "group": "F", "length_ang": 1.818, "bond_order": 0.63, "charge": -0.57, "hydrogen_bonds_accepted": 0, "angle_from_the_leaving_atom": 165}]}, {"point": "saddle 4", "what": "Between the two ends of its descents, V6–O5 breaks.", "unstable_mode_per_cm": "105i", "that_mode_mostly_changes": ["O5–V6"], "free_energy_at_25_C_kJ_per_mol": {"ωB97M-V": 22.0, "PBE0-D3(BJ)": 21.1, "r²SCAN-D4": 9.2, "LC-ωPBE-D3(BJ)": 25.8, "ωB97M-V in C-PCM": 18.5}, "energy_without_thermal_terms_by_ωB97M-V_kJ_per_mol": -76.4, "centre": "V6", "centre's_charge": 1.51, "centre's_neighbours": [{"atoms": "V6–O5", "group": "OH(V), which leaves", "length_ang": 2.504, "bond_order": 0.13, "charge": -0.79, "hydrogen_bonds_accepted": 0}, {"atoms": "V6–O7", "group": "O", "length_ang": 1.622, "bond_order": 1.72, "charge": -0.66, "hydrogen_bonds_accepted": 1, "angle_from_the_leaving_atom": 82}, {"atoms": "V6–O9", "group": "O", "length_ang": 1.626, "bond_order": 1.69, "charge": -0.66, "hydrogen_bonds_accepted": 1, "angle_from_the_leaving_atom": 84}, {"atoms": "V6–F10", "group": "F", "length_ang": 1.815, "bond_order": 0.59, "charge": -0.58, "hydrogen_bonds_accepted": 0, "angle_from_the_leaving_atom": 75}, {"atoms": "V6–F11", "group": "F", "length_ang": 1.807, "bond_order": 0.64, "charge": -0.56, "hydrogen_bonds_accepted": 0, "angle_from_the_leaving_atom": 169}]}, {"point": "the products' complex", "molecules": "VH₃O₄ + VO₂F₂⁻ + 4 H₂O", "free_energy_at_25_C_kJ_per_mol": {"ωB97M-V": 2.5, "PBE0-D3(BJ)": -4.2, "r²SCAN-D4": -10.9, "LC-ωPBE-D3(BJ)": 5.4, "ωB97M-V in C-PCM": -6.4}, "energy_without_thermal_terms_by_ωB97M-V_kJ_per_mol": -88.9, "centre": "V6", "centre's_charge": 1.53, "centre's_neighbours": [{"atoms": "V6–O5", "group": "O(V), which leaves", "length_ang": 4.695, "bond_order": 0, "charge": -0.55, "hydrogen_bonds_accepted": 0}, {"atoms": "V6–O7", "group": "O", "length_ang": 1.62, "bond_order": 1.71, "charge": -0.65, "hydrogen_bonds_accepted": 1}, {"atoms": "V6–O9", "group": "O", "length_ang": 1.614, "bond_order": 1.74, "charge": -0.64, "hydrogen_bonds_accepted": 1}, {"atoms": "V6–F10", "group": "F", "length_ang": 1.783, "bond_order": 0.67, "charge": -0.54, "hydrogen_bonds_accepted": 0}, {"atoms": "V6–F11", "group": "F", "length_ang": 1.798, "bond_order": 0.62, "charge": -0.54, "hydrogen_bonds_accepted": 1}]}], "barrier": {"at_25_C_kJ_per_mol": {"ωB97M-V": 38.4, "PBE0-D3(BJ)": 43.0, "r²SCAN-D4": 32.5, "LC-ωPBE-D3(BJ)": 45.7, "ωB97M-V in C-PCM": 33.5}, "range_over_the_methods_kJ_per_mol": 13.2, "that_range_as_percent_of_ωB97M-V's_barrier": 34, "by_ωB97M-V_it_runs": "from the separate reactants to saddle 1", "its_parts_by_ωB97M-V_kJ_per_mol": {"energy_in_a_vacuum": -106.4, "the_continuum": 52.2, "zero_point_energy": 20.6, "thermal_enthalpy": -10.1, "minus_T_times_entropy": 82.2}, "the_same_rise_by_the_structures'_B3LYP-D4_kJ_per_mol": 38.1}, "rates": [{"celsius": 25, "barrier_by_ωB97M-V_kJ_per_mol": 38.4, "log10_of_the_rate_per_second_with_1_mol_per_L_of_etchant": {"ωB97M-V": 6.1, "PBE0-D3(BJ)": 5.3, "r²SCAN-D4": 7.1, "LC-ωPBE-D3(BJ)": 4.8, "ωB97M-V in C-PCM": 6.9}}, {"celsius": 80, "barrier_by_ωB97M-V_kJ_per_mol": 52.6, "log10_of_the_rate_per_second_with_1_mol_per_L_of_etchant": {"ωB97M-V": 5.1, "PBE0-D3(BJ)": 4.4, "r²SCAN-D4": 6.8, "LC-ωPBE-D3(BJ)": 4.0, "ωB97M-V in C-PCM": 5.8}}], "another_path": {"mechanism": "binding first: the metal takes a new group, beside its waters or in place of one, and the bond breaks afterwards", "points": ["the reactants' complex", "saddle 1", "intermediate 1", "saddle 2", "intermediate 2", {"point": "saddle 5", "what": "Between the two ends of its descents, V6–O5 breaks.", "unstable_mode_per_cm": "90i", "that_mode_mostly_changes": ["O5–V6"], "free_energy_at_25_C_kJ_per_mol": {"ωB97M-V": 27.3, "PBE0-D3(BJ)": 21.0, "r²SCAN-D4": 5.9, "LC-ωPBE-D3(BJ)": 30.8, "ωB97M-V in C-PCM": 23.6}, "energy_without_thermal_terms_by_ωB97M-V_kJ_per_mol": -69.9, "centre": "V6", "centre's_charge": 1.51, "centre's_neighbours": [{"atoms": "V6–O5", "group": "O(V), which leaves", "length_ang": 2.56, "bond_order": 0.12, "charge": -0.66, "hydrogen_bonds_accepted": 0}, {"atoms": "V6–O7", "group": "O", "length_ang": 1.632, "bond_order": 1.63, "charge": -0.66, "hydrogen_bonds_accepted": 2, "angle_from_the_leaving_atom": 82}, {"atoms": "V6–O9", "group": "O", "length_ang": 1.605, "bond_order": 1.84, "charge": -0.62, "hydrogen_bonds_accepted": 0, "angle_from_the_leaving_atom": 81}, {"atoms": "V6–F10", "group": "F", "length_ang": 1.798, "bond_order": 0.66, "charge": -0.55, "hydrogen_bonds_accepted": 0, "angle_from_the_leaving_atom": 170}, {"atoms": "V6–F11", "group": "F", "length_ang": 1.841, "bond_order": 0.53, "charge": -0.57, "hydrogen_bonds_accepted": 1, "angle_from_the_leaving_atom": 75}]}, "the products' complex"], "barrier_at_25_C_kJ_per_mol": {"ωB97M-V": 38.4, "PBE0-D3(BJ)": 43.0, "r²SCAN-D4": 29.2, "LC-ωPBE-D3(BJ)": 45.7, "ωB97M-V in C-PCM": 35.1}}, "net_reaction": {"about": "That bond's reaction with the neutral reagent, between separate molecules in the continuum with no explicit water, each at 1 mol/L but for water, which is pure. Against eight measured equilibria, ωB97M-V's net reactions are 28 kJ/mol (109%) too favourable for the four in which HF replaces a borate's OH, and 6 (47%) off on average for the rest. Against the NBS tables (Wagman et al., J. Phys. Chem. Ref. Data 11, Suppl. 2, 1982), ωB97M-V in SMD hydrates a lone HF 14 kJ/mol (43%) too weakly, and a water 4 kJ/mol (16%) too strongly, which by itself makes the side with HF too high.", "smiles": "F + [O]=[V]([OH])([OH])[O][V](=[O])([OH])[OH] >> [O]=[V]([OH])([OH])[F] + [O]=[V]([OH])([OH])[OH]", "free_energy_at_25_C_kJ_per_mol": {"ωB97M-V": -22.8, "PBE0-D3(BJ)": -17.9, "r²SCAN-D4": -22.4, "LC-ωPBE-D3(BJ)": -24.2, "CCSD(T)": -8.3, "ωB97M-V in C-PCM": -19.0}, "energy_without_thermal_terms_by_ωB97M-V_kJ_per_mol": -16.4}, "other_saddles_or_held_points": {"about": "These are the structures' own B3LYP-D4 energies, with no thermal terms, above the reactants' complex. None is on the paths above.", "list": [{"between": ["intermediate 1", "an intermediate with the bond whole, and a new group other than water on the metal"], "is_a_saddle": true, "energy_kJ_per_mol": 6.6, "changing_bonds_ang": ["O–H 1.14", "O–H 1.35", "F–H 1.04", "O–H 1.29"]}, {"between": ["intermediate 2", "an intermediate with the bond whole, and a new group other than water on the metal"], "is_a_saddle": true, "energy_kJ_per_mol": 25.1, "changing_bonds_ang": ["V–F 2.29", "F–H 1.17", "O–H 1.18"]}, {"between": ["intermediate 3", "an intermediate with the bond whole, and a new group other than water on the metal"], "is_a_saddle": true, "energy_kJ_per_mol": 31.3, "changing_bonds_ang": ["V–F 2.67", "F–H 1.19", "O–H 1.16"]}, {"between": ["the reactants' complex", "the products' complex"], "is_a_saddle": true, "energy_kJ_per_mol": 59.1, "changing_bonds_ang": ["O–H 1.24", "V–F 1.99", "F–H 1.49", "O–H 1.18"]}]}, "starts_in_the_search": 8475, "doubts": ["Some of these results are doubtful; see the notes after them."], "series": ["MO(OH)₂–OMO(OH)₂, in which what changes is the element M", "VO(OH)₂–OVO(OH)₂ with each etchant"], "structures_ang": {"the separate cluster": ["O -1.266 1.281 -1.543", "V -0.369 1.630 -0.294", "O 0.998 2.633 -0.795", "O -1.322 2.503 0.913", "O 0.250 0.132 0.435", "V 0.358 -1.636 0.282", "O -0.297 -2.088 -1.078", "O 2.061 -2.111 0.323", "O -0.491 -2.387 1.640", "H 1.143 2.862 -1.730", "H -2.273 2.673 0.785", "H 2.484 -2.547 -0.438", "H -1.276 -2.946 1.501"], "the reactants' complex": ["O -0.025 1.840 2.467", "V 1.418 1.098 2.253", "O 1.305 -0.584 2.958", "O 2.593 1.945 2.971", "O 1.791 0.934 0.464", "V 1.293 0.778 -1.198", "O 0.010 1.677 -1.480", "O 0.883 -0.908 -1.517", "O 2.638 1.275 -2.256", "F -1.547 -1.478 -2.157", "F -2.551 0.130 -3.583", "O -1.948 1.256 0.613", "O 0.245 -2.194 1.003", "O -2.030 -1.271 0.292", "H 2.105 -0.951 3.372", "H -2.017 -0.249 0.465", "H -0.045 -1.140 -1.829", "H 2.513 1.976 -2.918", "H -2.127 -0.546 -2.981", "H -1.313 1.459 1.345", "H -1.461 1.529 -0.189", "H 0.635 -1.671 1.746", "H 0.711 -1.877 0.203", "H -1.148 -1.651 0.675", "H -1.927 -1.378 -0.719"], "saddle 1": ["O 0.988 0.841 3.188", "V 1.470 1.580 1.610", "O 2.910 2.257 1.762", "O 0.315 2.847 1.154", "O 1.497 0.369 0.412", "V 0.836 -1.052 -0.657", "O 1.867 -0.988 -1.903", "O -0.860 -1.157 2.973", "O 1.237 -2.338 0.219", "F -0.214 0.988 -1.883", "F -1.640 1.880 -0.337", "O -0.577 -1.982 -1.867", "O -0.892 -0.502 -4.030", "O -1.082 -0.684 0.352", "H -0.707 -1.537 -2.758", "H -0.491 2.536 0.658", "H -0.437 -2.016 3.121", "H -1.020 -0.874 1.330", "H -0.917 1.463 -1.185", "H -0.160 -0.488 3.165", "H -1.445 -1.984 -1.429", "H -0.169 -0.575 -4.673", "H 1.565 0.933 3.964", "H -0.648 0.254 -3.453", "H -1.428 0.231 0.266"], "intermediate 1": ["O -1.550 2.715 0.238", "V -0.386 2.062 -0.908", "O -0.138 3.141 -2.054", "O -1.035 0.592 -1.640", "O 1.135 1.699 -0.088", "V 1.969 0.913 1.303", "O 0.880 0.390 2.391", "O -2.098 -1.017 0.096", "O 2.831 -0.355 0.758", "F -0.289 -3.003 0.493", "F 3.072 2.097 2.075", "O 1.663 -2.341 -0.689", "O 0.875 -1.002 -2.878", "O -1.794 0.851 2.137", "H 2.130 -1.655 -0.150", "H -1.444 -0.076 -0.977", "H -1.470 -1.751 0.281", "H 0.448 -1.560 -3.545", "H 1.382 -1.873 -1.525", "H 0.586 -2.706 -0.033", "H -2.082 -0.449 0.900", "H -1.730 2.094 1.008", "H 0.162 -0.415 -2.536", "H -0.846 0.697 2.371", "H -2.271 0.955 2.974"], "saddle 2": ["O -1.680 3.167 0.759", "V -0.694 1.798 0.168", "O 0.689 2.329 -0.440", "O -1.570 0.925 -1.113", "O -0.429 0.701 1.451", "V 0.421 -0.450 2.654", "O 1.982 -0.676 2.261", "O 2.839 0.467 -0.109", "O 0.426 0.499 3.962", "F -0.085 -1.883 0.681", "F -0.340 -1.948 3.330", "O 1.385 -1.428 -1.149", "O 0.016 -0.224 -3.008", "O -2.499 -1.331 -0.160", "H 2.008 -0.698 -0.813", "H -2.044 0.087 -0.793", "H 2.668 0.160 0.810", "H -0.531 -0.805 -3.558", "H 0.849 -1.015 -1.906", "H 0.707 -1.640 -0.325", "H 2.229 1.224 -0.225", "H -1.382 4.081 0.609", "H -0.619 0.255 -2.419", "H -2.738 -1.974 -0.844", "H -1.607 -1.620 0.177"], "intermediate 2": ["O 1.740 -1.842 1.410", "V 0.474 -0.940 1.865", "O -0.861 -1.365 1.010", "O 0.130 -1.136 3.622", "O 0.876 0.826 1.518", "V 1.272 2.028 0.339", "O 1.027 1.465 -1.117", "O -1.369 0.386 -2.498", "O -0.692 2.677 0.654", "F 1.493 3.830 0.365", "F 3.064 1.868 0.514", "O -0.731 -2.147 -1.609", "O 2.087 -2.195 -1.411", "O -2.369 0.795 0.054", "H -1.260 -2.939 -1.789", "H 0.855 -1.431 4.199", "H 2.095 -2.090 -0.439", "H -1.172 -0.561 -2.305", "H 1.129 -2.235 -1.615", "H -0.537 0.842 -2.280", "H -0.924 3.467 0.139", "H -0.840 -1.961 -0.644", "H -1.948 0.015 0.478", "H -2.148 0.680 -0.903", "H -1.390 1.965 0.440"], "saddle 3": ["O 0.753 2.364 2.066", "V -0.112 2.113 0.760", "O 0.714 2.981 -0.541", "O -1.762 2.746 1.017", "O -0.134 0.377 0.486", "V -1.082 -0.764 -1.028", "O 0.368 -1.291 -1.539", "O 2.560 -2.162 -0.152", "O -1.686 -1.762 0.105", "F -2.113 -1.283 -2.462", "F -1.756 0.964 -1.385", "O -0.455 2.716 -2.934", "O 1.234 -1.051 1.874", "O -0.653 -2.858 2.379", "H 0.109 2.274 -3.587", "H -1.978 3.211 1.842", "H 1.843 -1.483 1.207", "H 1.832 -1.894 -0.764", "H 0.541 -0.312 1.191", "H 3.340 -1.672 -0.454", "H -1.019 2.005 -2.556", "H 0.334 2.925 -1.469", "H -0.379 -3.777 2.236", "H 0.609 -1.777 2.167", "H -1.107 -2.590 1.544"], "intermediate 3": ["O -2.421 0.480 -0.372", "V -1.353 1.320 0.711", "O -2.226 2.031 1.826", "O -0.420 2.572 -0.106", "O -0.210 0.134 1.491", "V 1.500 -1.093 0.697", "O 0.648 -2.399 1.129", "O 2.007 2.780 1.562", "O 1.073 -0.597 -0.798", "F 2.310 0.014 1.939", "F 3.123 -1.838 0.358", "O 0.993 1.770 -2.162", "O -1.492 -3.477 -0.294", "O -1.344 -1.257 -1.912", "H 0.470 1.640 -2.968", "H 0.082 2.309 -0.948", "H 1.197 2.822 1.019", "H -0.229 0.068 2.462", "H -0.755 -3.148 0.270", "H 1.121 0.868 -1.787", "H -2.268 -3.477 0.287", "H 2.130 1.825 1.722", "H -1.510 -2.099 -1.418", "H -2.014 -0.201 -1.040", "H -0.412 -1.045 -1.668"], "saddle 4": ["O -1.214 2.575 -0.253", "V -0.483 1.409 -1.116", "O -0.244 1.870 -2.646", "O -1.668 -0.114 -1.128", "O 1.065 0.929 -0.340", "V 2.226 -1.284 -0.493", "O 1.102 -1.701 0.598", "O -1.535 -1.105 1.223", "O 1.627 -1.304 -2.004", "F 3.524 -0.098 -0.046", "F 3.346 -2.703 -0.483", "O -1.461 1.447 2.332", "O -0.886 -1.915 -2.780", "O 1.286 1.425 2.276", "H -1.531 1.973 1.505", "H -1.717 -0.562 -0.199", "H -0.588 -1.361 1.140", "H 1.176 1.141 0.635", "H 0.076 -1.762 -2.596", "H -2.067 1.855 2.969", "H -1.440 -0.836 -1.818", "H -1.535 -0.269 1.745", "H -1.015 -1.665 -3.708", "H 1.634 0.625 2.698", "H 0.323 1.431 2.489"], "the products' complex": ["O -1.823 0.792 2.466", "V -0.517 -0.080 1.675", "O 0.611 1.048 0.916", "O -1.200 -1.130 0.412", "O 0.272 -0.943 2.750", "V 1.760 -2.411 -1.454", "O 0.410 -2.975 -0.758", "O 3.175 0.543 1.126", "O 2.710 -1.771 -0.318", "F 2.620 -3.733 -2.286", "F 1.321 -1.136 -2.645", "O 0.309 1.416 -1.848", "O -2.351 0.711 -1.408", "O -3.084 2.286 0.695", "H 3.128 -0.326 0.667", "H -0.683 -1.905 0.069", "H 3.454 0.337 2.032", "H -1.470 1.050 -1.694", "H 0.458 1.343 -0.880", "H 0.682 0.590 -2.208", "H 1.604 0.924 1.063", "H -2.354 1.393 1.843", "H -2.104 -0.064 -0.861", "H -2.878 1.761 -0.124", "H -4.050 2.279 0.770"], "saddle 5": ["O -1.697 3.388 0.158", "V -0.745 1.877 -0.145", "O 0.722 2.282 -0.803", "O -1.614 0.800 -1.310", "O -0.529 1.036 1.222", "V 0.440 -0.994 2.444", "O 0.000 -1.744 1.062", "O 2.611 0.767 -0.081", "O -0.841 -0.736 3.376", "F 1.383 -2.242 3.331", "F 1.806 0.240 2.407", "O 1.750 -1.351 -1.082", "O 0.136 -0.415 -3.039", "O -2.439 -1.493 -0.171", "H 2.301 -0.148 -0.534", "H -2.018 -0.021 -0.907", "H 2.447 0.638 0.888", "H -0.361 -1.099 -3.513", "H 1.168 -1.066 -1.838", "H 1.126 -1.619 -0.370", "H 1.893 1.454 -0.386", "H -2.285 3.413 0.931", "H -0.535 0.050 -2.480", "H -3.115 -1.362 0.511", "H -1.603 -1.655 0.329"]}, "notes_on_the_results": {"doubts": ["For the separate cluster: CCSD's T1 diagnostic is large, at 0.034, so CCSD(T) is less sure than usual."]}, "run_times": ["search by a learned potential (OrbMol-v2) plus a model of solvation (25 atoms): 572 s on 32 vCPUs (AMD EPYC).", "convergence of saddles, with the descents to their ends, by B3LYP-D4 in C-PCM water, in PySCF, 16 runs (25 atoms): 271 to 1,637 s each on 16 vCPUs (AMD EPYC, Intel Xeon).", "relaxation of the lowest candidates by B3LYP-D4 in C-PCM water, in PySCF, 19 runs (25 atoms): 91 to 758 s each on 16 vCPUs (AMD EPYC, Intel Xeon).", "search by a learned potential (OrbMol-v2) plus a model of solvation, 5 runs (12 to 25 atoms): 111 to 2,361 s each on 16 vCPUs (AMD EPYC).", "vibrations by B3LYP-D4 in C-PCM water, in PySCF, 17 runs (25 atoms): 627 to 1,244 s each on 32 vCPUs (AMD EPYC, Intel Xeon).", "def2-TZVPD single points in PySCF, in four functionals in SMD water, and in ωB97M-V also in C-PCM and a vacuum, 29 runs (25 atoms): 907 to 1,862 s each on 8 vCPUs (AMD EPYC, Intel Xeon).", "relaxation of the lowest candidates by B3LYP-D4 in C-PCM water, in PySCF (13 atoms): 726 s on 8 vCPUs (AMD EPYC).", "vibrations by B3LYP-D4 in C-PCM water, in PySCF (13 atoms): 172 s on 16 vCPUs (AMD EPYC).", "relaxation of the lowest candidates by B3LYP-D4 in C-PCM water, in PySCF, 7 runs (2 to 12 atoms): 12 to 130 s each on 4 vCPUs (AMD EPYC, Intel Xeon).", "vibrations by B3LYP-D4 in C-PCM water, in PySCF, 6 runs (2 to 12 atoms): 7 to 189 s each on 4 vCPUs (AMD EPYC, Intel Xeon).", "def2-TZVPD single points in PySCF, in four functionals in SMD water, and in ωB97M-V also in C-PCM and a vacuum, 6 runs (2 to 13 atoms): 11 to 550 s each on 4 vCPUs (AMD EPYC, Intel Xeon).", "search by a learned potential (OrbMol-v2) plus a model of solvation, 3 runs (2 to 8 atoms): 11 to 124 s each on 4 vCPUs (AMD EPYC)."]}